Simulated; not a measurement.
{"formula": "Ga4Sb3As", "space_group": "P-43m", "property": "point defect", "of": {"defect": "Sb on As's site"}, "method": {"name": "r²SCAN+rVV10 supercell at one k-point, searched from several starting structures in PBEsol, corrected for its size, and set against HSE06's band edges", "program": "VASP 6.6.1, with our DFT code for the band edges and the permittivity, and pydefect 0.10.1 for the correction", "known_error": "This sort of defect wasn't checked systematically, but donors' levels deeper than 0.1 eV were 0.4 eV from measured ones on average, and anion vacancies' 0.6 eV; formation energies were 0.5 eV off for Schottky and Frenkel pairs, nearly all in halides, and a like calculation of neutral oxygen vacancies was 0.8 eV off."}, "notes": ["An electron that might trap itself beside it wasn't sought. Only the nearest neighbours are listed, so longer bonds may be left out.", "The remaining notes are on the crystal's structure and ground state.", "With spin–orbit coupling a gap in r²SCAN+rVV10 is usually too narrow, so it needn't be nearer the real one than the gap without."], "caution": "Some of these results are doubtful; see the notes after them.", "values": {"host_band_gap_eV": 0.47, "stable_charges": [0], "transition_levels": [], "formation_energy_with_fermi_level_at_valence_band_top_eV": {"0": -0.15}, "formation_energy_with_fermi_level_in_mid_gap_eV": -0.15, "growth_for_these_energies": {"favours_the_defect": "most", "chemical_potentials_from_elements_at_0_K_eV": {"Sb": 0.0, "As": -0.47}, "in_equilibrium_with": ["the phases into which the crystal would decompose, in its place", "solid GaSb from the Materials Project"]}}, "structure": {"cell": {"a": 5.993}, "sites": [["Ga", "4e", 0.241, 0.241, 0.241], ["Sb", "3c", 0, 0.5, 0.5], ["As", "1a", 0, 0, 0]], "relaxed_in": "r²SCAN+rVV10", "starting_structure": "an ordered model of a disordered alloy, made by putting other elements into a structure from the Materials Project or the Crystallography Open Database and relaxing it with the learned potential PET-OMat"}, "ground_state": {"method": "r²SCAN+rVV10", "program": "our DFT code", "energy_above_hull_meV_per_atom": 24, "magnetic_order": "none"}, "notes_on_the_results": {"notes": ["Its formation energy is below zero at every Fermi level, so either the crystal takes up this defect in bulk, or a competing phase that would limit it isn't listed.", "Charges from +2 to −2 were calculated, in a supercell of 48 atoms whose images lie 10.4 Å apart. There, at one mean-value k-point, away from Γ, VASP relaxed twelve defect structures with PBEsol, and then, with r²SCAN+rVV10, the best at each charge that the defect held. A relaxation stops, often at its first step in the second functional, once it is predicted to gain under 4 meV more in the first or 8 meV in the second, and that gain is counted. One that runs out of steps may have up to 50 meV left. The size correction (after Kumagai and Oba) uses a static permittivity of 14.5, from our DFT code's perturbation theory with r²SCAN. That functional gives this crystal a direct gap of only 0.37 eV, so the permittivity is a rough one, from a coarse k-mesh that avoids the points of high symmetry.", "Aligned by the mean electrostatic potential, HSE06's valence-band top lies 0.14 eV below r²SCAN+rVV10's, and its conduction-band bottom 0.23 eV above r²SCAN+rVV10's, whose gap is 0.10 eV with the supercell's settings. Spin–orbit coupling is left out, and may narrow that gap by up to a few tenths of an eV. Unless it is said below, a deep level stays put while those edges move, so its depth changes by that edge's shift.", "The defect is neutral at every Fermi level, with no level in the gap.", "At a charge of 0, it has 4 Ga at 2.65 Å, where As had 4 Ga at 2.50 Å.", "These energies put the crystal 24 meV per atom above its competing phases of other formulas, which is within the functional's error, so it is taken as level with them, which narrows the chemical potentials' range or fixes them.", "The remaining notes are on the crystal's structure and ground state.", "In r²SCAN+rVV10, a gap as narrow as this crystal's is often half the real one, or less."]}, "run_times": {"this_property": ["Our DFT code, r²SCAN single point, 2 runs (8 atoms): 6 s (54 k-points) and 9 s (256 k-points) on 4 vCPUs (AMD EPYC).", "Our DFT code, r²SCAN single point with band energies, 4 runs (8 atoms): from 7 s (108 k-points, bands at 3 k-points) to 15 s (108 k-points, bands at 51 k-points) on 4 vCPUs (AMD EPYC), summing to 39 s.", "Our DFT code, HSE06 single point with band energies, 2 runs (8 atoms, 5×5×5 k-mesh): 58 s (bands at 3 k-points) and 59 s (bands at 1 k-point) on 16 vCPUs (AMD EPYC).", "Our DFT code, r²SCAN DFPT permittivity and Born charges with their ground state (8 atoms, 54 k-points): 1.9 min on 4 vCPUs (AMD EPYC).", "Our DFT code, r²SCAN DFPT Γ-point phonons with their ground state (8 atoms, 54 k-points): 10 min on 4 vCPUs (AMD EPYC).", "pydefect, finite-size charge corrections, 11 runs: 2 to 3 s each on 4 vCPUs (Intel Xeon), summing to 23 s.", "Its runs, timed or not, include those on the perfect crystal, and any on an element, but not those behind its hull of competing phases."]}}